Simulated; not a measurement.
{"formula": "SnTa2O6", "space_group": "C2/m", "property": "spin–orbit splittings at the band edges", "method": {"name": "r²SCAN with spin–orbit coupling", "program": "dft", "known_error": "In our tests on 11 semiconductors with no atom heavier than tellurium, r²SCAN's split-off energies were typically 5% under the measured ones (in Carrier and Wei, arXiv:cond-mat/0403409), while its gaps are usually too narrow, and its spin splittings have had only one test against measurement (Sakano et al., arXiv:1205.3005)."}, "notes": ["The bands, and so the gap, were made self-consistent with spin–orbit coupling, with no atom moved.", "The crystal has an inversion, which with time reversal keeps every level twofold, so no band's spins are split.", "Coordinates of k are in the reciprocal axes of the conventional cell.", "The remaining notes are on the crystal's structure and ground state.", "The gap in r²SCAN is typically 20 to 30% too narrow, by our tests."], "values": {"r²SCAN_gap_without_the_coupling_eV": 2.5, "r²SCAN_gap_with_the_coupling_eV": 2.47, "valence_top_at": "near k = (0.02, 0.4, −0.5)", "conduction_bottom_at": "zone-boundary point k = (1, 0, −0.5)", "valence_spin_splitting_meV": 0, "valence_spin_splitting_coefficient_α_eV_Å": 0, "conduction_spin_splitting_meV": 0, "conduction_spin_splitting_coefficient_α_eV_Å": 0}, "structure": {"cell": {"a": 9.992, "b": 3.847, "c": 7.475, "beta": 114.89}, "sites": [["Sn", "2a", 0, 0, 0], ["Ta", "4i", 0.1765, 0, 0.6187], ["O", "4i", 0.0126, 0, 0.6768], ["O", "4i", 0.3002, 0, 0.4361], ["O", "4i", 0.3273, 0, 0.8654]], "relaxed_in": "r²SCAN", "starting_structure": "a calculated one from the Open Quantum Materials Database"}, "ground_state": {"method": "r²SCAN", "program": "dft", "energy_above_hull_meV_per_atom": 108, "magnetic_order": "none"}, "notes_on_the_results": {"notes": ["Without the coupling, neither edge is a threefold level that lies clear of the other bands, so no split-off energy is given.", "The remaining notes are on the crystal's structure and ground state.", "The crystal lies 108 meV per atom above another structure of this formula, one from the Materials Project in space group C2/c."]}, "run_times": {"this_property": ["r²SCAN+SOC single point with band energies (9 atoms, 72 k-points, with a search for the band edges over many further k-points): 12 s on 16 vCPUs (AMD EPYC)."]}}